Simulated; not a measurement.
{"formula": "GaNbF6", "space_group": "R-3", "property": "Seebeck coefficient against doping and temperature", "of": {"carriers": "electrons"}, "method": {"name": "Boltzmann equation at a constant relaxation time, on HSE06's bands with spin–orbit coupling, as our own script fitted them to its levels and r²SCAN's", "program": "The DFT code and BoltzTraP2 26.3.1", "known_error": "In our only tests with gaps over 1 eV in r²SCAN, on three oxides and TiCoSb, whose gaps reach 2.2 eV, it fell short of all 14 measured coefficients, typically by a third."}, "notes": ["BoltzTraP2 interpolated the bands from 142 k-points that symmetry leaves distinct, and misses further points near the edges by about 1 meV.", "Each mass is that of one parabolic band with as many electrons and the same conductivity or Seebeck coefficient.", "The values without an axis are for grains of all orientations side by side.", "While one sign of carrier conducts, the coefficient depends on how the relaxation time changes with energy, and not on its length. The second set of values has scattering in proportion to the density of states, which in doped crystals missed measurements by more, nearly always falling short, and sometimes had the wrong sign.", "Doping only moves the Fermi level in the static crystal's bands, which is crude at 10²¹ per cm³. Phonon drag and polarons are left out, and whether the crystal can be so doped or so heated isn't calculated.", "The remaining notes are on the crystal's structure and ground state.", "The gap of a halide in r²SCAN is typically 25 to 35% too narrow, by our tests."], "caution": "Some of these results are doubtful; see the notes after them.", "values": {"net_doping_per_cm3": [1e+18, 1e+19, 1e+20, 1e+21], "seebeck_coefficient_microvolt_per_K": {"300 K": [-777, -579, -381, -188], "600 K": [-838, -640, -441, -243], "900 K": [-865, -666, -468, -268]}, "seebeck_coefficient_with_scattering_by_density_of_states_microvolt_per_K": {"300 K": [-716, -518, -321, -134], "600 K": [-799, -601, -402, -205], "900 K": [-838, -639, -441, -242]}, "seebeck_coefficient_by_axis_microvolt_per_K": {"a": {"300 K": [-780, -582, -384, -191], "600 K": [-840, -642, -443, -244], "900 K": [-865, -667, -468, -269]}, "c": {"300 K": [-772, -574, -376, -183], "600 K": [-836, -637, -439, -241], "900 K": [-864, -666, -467, -268]}}, "conductivity_over_relaxation_time_1e18_per_ohm_m_s": {"300 K": [0.004, 0.04, 0.39, 3.5], "600 K": [0.002, 0.02, 0.2, 1.8], "900 K": [0.0012, 0.012, 0.12, 1.2]}, "conductivity_over_relaxation_time_by_axis_1e18_per_ohm_m_s": {"a": {"300 K": [0.0035, 0.035, 0.34, 3.1], "600 K": [0.0018, 0.018, 0.18, 1.6], "900 K": [0.0011, 0.011, 0.11, 1.0]}, "c": {"300 K": [0.0051, 0.051, 0.5, 4.4], "600 K": [0.0024, 0.024, 0.24, 2.3], "900 K": [0.0015, 0.015, 0.15, 1.4]}}, "fermi_level_above_the_conduction_band_bottom_eV": {"300 K": [-0.18, -0.12, -0.06, 0.01], "600 K": [-0.42, -0.31, -0.19, -0.06], "900 K": [-0.69, -0.51, -0.33, -0.15]}, "conductivity_mass_in_electron_masses": {"300 K": [7.1, 7.1, 7.1, 8.0], "600 K": [14, 14, 14, 15], "900 K": [23, 23, 23, 24]}, "seebeck_mass_in_electron_masses": {"300 K": [9.0, 9.0, 9.0, 8.6], "600 K": [7.2, 7.2, 7.2, 6.9], "900 K": [5.9, 5.9, 5.9, 5.7]}, "highest_power_factor_over_relaxation_time_1e10_W_per_m_K2_s": {"300 K": 12, "600 K": 11, "900 K": 8.4}, "doping_at_that_power_factor_per_cm3": {"300 K": 1e+21, "600 K": 1e+21, "900 K": 1e+21}, "seebeck_coefficient_at_that_power_factor_microvolt_per_K": {"300 K": -188, "600 K": -243, "900 K": -268}, "gap_of_these_bands_eV": 4.23}, "structure": {"cell": {"a": 5.301, "c": 17.338}, "sites": [["Ga", "3a", 0, 0, 0], ["Nb", "3b", 0, 0, 0.5], ["F", "18f", -0.0034, 0.2902, 0.5643]], "relaxed_in": "r²SCAN", "starting_structure": "a calculated one, made by putting other elements into a structure from the Materials Project or the Crystallography Open Database and relaxing it with the learned potential PET-OMat"}, "ground_state": {"method": "r²SCAN", "program": "dft", "energy_above_hull_meV_per_atom": 74, "magnetic_order": "none"}, "notes_on_the_results": {"notes": ["The electrons are so heavy that they may hop rather than move in bands, which the calculation assumes.", "The bands are r²SCAN's, corrected by a fit to HSE06's own levels at 46 k-points. Near the edges the fit misses a point that is left out of it by about 1 meV, on average.", "The bands have a gap of 4.23 eV, against a gap of 3.47 eV in r²SCAN with spin–orbit coupling.", "Within 0.3 eV of their bottom, the conduction bands have minima at the zone-boundary point k = (0.5, 0, 0.5) (3 valleys), at the zone-boundary point k = (0.5, 0, 0.5) (3 valleys, 0.09 eV higher) and at the zone-boundary point k = (0.5, 0, 0.5) (3 valleys, 0.21 eV higher). Here k is in the reciprocal axes of the conventional cell. Valleys with a barrier of under 15 meV between them count as one.", "The highest power factor is sought among the dopings of 10¹⁷ to 10²¹ per cm³ that give the coefficient the carriers' own sign, and leave the Fermi level within 0.5 eV of the gap. At 300, 600 and 900 K it is still rising at one of those limits."]}, "run_times": {"this_property": ["r²SCAN+SOC single point with band energies, 2 runs (8 atoms, 81 k-points): 9 s (bands at 56 k-points) and 11 s (bands at 110 k-points) on 16 vCPUs (AMD EPYC).", "r²SCAN+SOC single point with band energies (8 atoms, 81 k-points, bands at 10 k-points): 12 s on 4 vCPUs (AMD EPYC).", "Gaussian-process model of a hybrid's correction to the bands, 3 runs: 1 to 2 s each on 4 vCPUs (Intel Xeon), summing to 4 s.", "HSE06+SOC single point with band energies, 2 runs (8 atoms, 50 k-points, light settings): 62 s (bands at 20 k-points) and 64 s (bands at 16 k-points) on 16 vCPUs (AMD EPYC).", "BoltzTraP2, band interpolation and Boltzmann transport (8 atoms, 4 bands, 142 irreducible k-points): 4 s on 4 vCPUs (Intel Xeon).", "BoltzTraP2, band interpolation and search for valleys (8 atoms, 4 bands, 142 irreducible k-points): 2 s on 4 vCPUs (Intel Xeon).", "Together these used 40 vCPU-minutes."]}}